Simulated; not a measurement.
{"formula": "PrRhZn", "space_group": "Pnma", "property": "relaxed structure and formation energy", "method": {"name": "r²SCAN", "program": "our DFT code", "known_error": "On compounds of trivalent lanthanides with 4f in the core in our tests, it missed measured volumes by 1.5% and five formation enthalpies by 0.1 eV per atom on average. Its competing phases and elements may have used any of our builds. Put on one zero, their energies agreed within 0.13 meV per atom in nine of ten, but about one magnetic run in fifty ended in another state."}, "notes": ["A learned potential took the relaxation's first steps, and DFT finished it. No distortion of lower symmetry was looked for, except any that an order of spins or orbitals brings, so the crystal may be unstable against one.", "The hull is built from a list of measured and predicted phases of these elements, in the same method. Most of those were relaxed by a learned potential and then loosely by DFT, which in a few left the potential's cell as it was.", "The states at the Fermi level are averaged over about 0.1 eV.", "A label such as Pr1 counts that element's sites, in the structure's order.", "The formation energy is relative to double hcp Pr, fcc Rh and hcp Zn.", "The relaxed crystal is itself among the listed phases, one from the Materials Project.", "Pr is calculated as trivalent, with its 4f electrons held in the core, so their moment and levels are left out. Its PAW file is pslibrary's, regenerated with an added f projector that was set by agreement with VASP.", "Holding 4f in the core leaves false steps in formation energy from one lanthanide to the next. The energy above the hull mostly cancels these steps. A frozen 4f shell overstates the lanthanides' contraction."], "structure": {"cell": {"a": 7.299, "b": 4.036, "c": 16.478}, "sites": [["Pr", "4c", 0.0447, 0.25, 0.2174], ["Pr", "4c", 0.1684, 0.25, 0.4401], ["Rh", "4c", 0.2386, 0.25, 0.0659], ["Rh", "4c", 0.2498, 0.25, 0.8148], ["Zn", "4c", 0.1286, 0.25, 0.6488], ["Zn", "4c", 0.4988, 0.25, 0.56]], "relaxed_in": "r²SCAN", "before_relaxation": {"source": "a calculated one from the Materials Project", "space_group": "Pnma", "cell": {"a": 7.313, "b": 4.019, "c": 16.511}, "sites": [["Pr", "4c", 0.0469, 0.25, 0.2167], ["Pr", "4c", 0.1686, 0.25, 0.4395], ["Rh", "4c", 0.2403, 0.25, 0.0657], ["Rh", "4c", 0.2481, 0.25, 0.8146], ["Zn", "4c", 0.1269, 0.25, 0.6497], ["Zn", "4c", 0.498, 0.25, 0.5599]]}}, "values": {"formation_energy_eV_per_atom": -0.655, "energy_above_hull_meV_per_atom": 0, "band_gap_eV": 0.0, "states_at_fermi_level_per_eV_per_atom": 0.47, "unenhanced_sommerfeld_coefficient_mJ_per_K2_per_mol_of_atoms": 1.12, "density_g_per_cm3": 8.46, "volume_Å3_per_atom": 20.23, "magnetic_order_without_4f_moments": "none", "dimensions_of_bonding": 3, "is_polar": false, "nearest_neighbours_Å": {"Rh–Zn": 2.62, "Pr–Rh": 2.87}, "neighbours": {"Pr1": "5 Rh (1 at 2.87, 2 at 2.98 and 2 at 3.00 Å), 6 Zn (2 at 3.25, 2 at 3.30 and 2 at 3.32 Å) and 4 Pr (2 at 3.78 and 2 at 3.80 Å)", "Pr2": "5 Rh (2 at 2.95, 2 at 2.97 and 1 at 3.14 Å), 6 Zn at 3.12 to 3.45 Å and 4 Pr (2 at 3.74 and 2 at 3.78 Å)", "Rh1": "5 Zn (2 at 2.62, 2 at 2.66 and 1 at 2.71 Å) and 4 Pr (1 at 2.87, 2 at 2.97 and 1 at 3.14 Å)", "Rh2": "3 Zn (1 at 2.76, 1 at 2.83 and 1 at 2.88 Å) and 6 Pr (2 at 2.95, 2 at 2.98 and 2 at 3.00 Å)", "Zn1": "4 Rh (2 at 2.62, 1 at 2.83 and 1 at 2.88 Å), 1 Zn at 3.07 Å and 7 Pr at 3.25 to 3.45 Å", "Zn2": "4 Rh (2 at 2.66, 1 at 2.71 and 1 at 2.76 Å), 3 Zn (2 at 2.83 and 1 at 3.07 Å) and 5 Pr (1 at 3.12, 2 at 3.16 and 2 at 3.30 Å) [distorted cuboctahedron]"}, "lowest_mixture_of_other_formulas": [{"formula": "Pr2Rh2Zn3", "space_group": "C2/m", "share_of_atoms": 0.583, "formation_energy_eV_per_atom": -0.598, "structure_is_from": "Alexandria"}, {"formula": "Pr2Rh2Zn", "space_group": "Immm", "share_of_atoms": 0.417, "formation_energy_eV_per_atom": -0.675, "structure_is_from": "Alexandria"}], "energy_above_that_mixture_meV_per_atom": -24}, "notes_on_the_results": {"notes": ["No lower state came from starting with parallel or opposed spins."]}, "run_times": {"relaxation_and_ground_state": ["The learned potential PET-OMat, first guess at the structure, which DFT may not use (24 atoms): 12 s on 4 vCPUs (AMD EPYC).", "Our DFT code, r²SCAN single point (24 atoms, 20 k-points, spin-polarised): 40 s on 4 vCPUs (AMD EPYC).", "Our DFT code, r²SCAN single point, 13 runs: from 11 s (24 atoms, 80 k-points, light settings) to 70 s (48 atoms, 48 k-points, spin-polarised, light settings) on 16 vCPUs (AMD EPYC), summing to 5.2 min.", "Our DFT code, r²SCAN relaxation (24 atoms, 100 k-points, 5 steps): 32 s on 16 vCPUs (AMD EPYC).", "Our DFT code, r²SCAN single point with band energies (24 atoms, 100 k-points, bands at 112 k-points): 38 s on 16 vCPUs (AMD EPYC).", "Together these used 1.7 vCPU-hours."]}}